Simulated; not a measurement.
{"formula": "BiMnIn2S6", "space_group": "P-1", "property": "Bader charges", "method": {"name": "r²SCAN, with Bader's analysis of the density", "program": "our DFT code", "known_error": "In our tests on over 100 crystals, our DFT code's and VASP's mean charges of an element differed by 0.01 e in the median, and by about 0.3 e at most, in perchlorates, where our DFT code's match a calculation with all the electrons."}, "notes": ["Sites are numbered by element in the order of the structure's list, and are given only where an element's atoms differ by 0.05 e or more.", "A Bader charge is not an oxidation state: in a salt it's usually smaller, and in an alloy it also counts how the atoms share the space.", "Our own script averages the atoms' charges, and gives any maximum of the density on a bond between two like atoms of a non-metal or metalloid to those atoms.", "The values leave out spin–orbit coupling.", "The remaining notes are on the crystal's structure and ground state.", "Without spin–orbit coupling, the gap in r²SCAN of a compound of Pb, Bi or Po can be far wider than the real one, as it is in PbTe and Bi₂Te₃.", "r²SCAN can choose the wrong magnetic order, or give one to a crystal that really has none."], "caution": "The crystal's structure or ground state is in some doubt; see the notes after the results.", "structure": {"cell": {"a": 6.741, "b": 8.269, "c": 8.802, "alpha": 87.78, "beta": 81.29, "gamma": 83.08}, "sites": [["Bi", "2i", 0.2454, 0.0947, 0.403], ["Mn", "2i", 0.2494, 0.7383, 0.7705], ["In", "2i", 0.2073, 0.5875, 0.2599], ["In", "2i", 0.2909, 0.2312, 0.9151], ["S", "2i", 0.0739, 0.1247, 0.138], ["S", "2i", 0.1347, 0.4699, 0.7799], ["S", "2i", 0.1376, 0.7724, 0.4841], ["S", "2i", 0.3448, 0.0137, 0.7135], ["S", "2i", 0.3679, 0.7333, 0.0347], ["S", "2i", 0.4336, 0.3695, 0.3651]], "relaxed_in": "r²SCAN", "starting_structure": "a calculated one from the Alexandria database"}, "values": {"mean_charges_e": {"Bi": 1.41, "Mn": 1.38, "In": 1.35, "S": -0.92}, "charges_of_unlike_sites_e": {"S1": -0.86, "S2": -0.93, "S3": -0.96, "S4": -0.93, "S5": -0.96, "S6": -0.86}, "mean_basin_volumes_Å3": {"Bi": 22.1, "Mn": 10.5, "In": 19.1, "S": 28.3}}, "ground_state": {"method": "r²SCAN", "program": "our DFT code", "energy_above_hull_meV_per_atom": 94, "magnetic_order": "antiferromagnetic"}, "notes_on_the_results": {"notes": ["The remaining notes are on the crystal's structure and ground state.", "The crystal's relaxation began in space group C2/c with 20 atoms in the primitive cell, and didn't keep that symmetry.", "The ground state's band edges weren't searched for again with spin–orbit coupling, so its gap with that may be too wide."]}, "run_times": {"this_property": ["Our DFT code, r²SCAN single point with Bader charges (40 atoms, 112 k-points, spin-polarised): 8.1 min on 16 vCPUs (Intel Xeon)."]}}